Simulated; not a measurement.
{"formula": "Cs2SeCl6", "space_group": "Fm-3m", "property": "quasiparticle band gap", "method": {"name": "G₀W₀ from r²SCAN, without phonons or spin–orbit coupling, but for the values that name the coupling", "program": "dft", "known_error": "In our tests on 44 semiconductors without heavy atoms, none an oxide, G₀W₀ from r²SCAN missed the measured band gap by 0.15 eV on average, and was more often too wide."}, "notes": ["For the gap with spin–orbit coupling, each band edge is moved as the coupling moves it in r²SCAN.", "Excitons absorb light below this gap: by some tens of meV in a covalent semiconductor, by up to several tenths of an eV in an oxide, and by 1 to 4 eV where molecular ions or separate groups, such as NO₂⁻ or VO₄³⁻, hold them.", "The DFT code gives the quasiparticle levels, and our own scripts extrapolate them in plane waves and k-points and interpolate them onto a denser mesh of k-points."], "values": {"band_gap_eV": 4.31, "gap_type": "indirect", "valence_top_at": "W", "conduction_bottom_at": "L", "least_direct_gap_eV": 4.55, "least_direct_gap_at": "L", "numerical_error_eV": 0.07, "quasiparticle_weight_at_valence_top": 0.77, "quasiparticle_weight_at_conduction_bottom": 0.8, "gap_between_the_same_states_in_r²SCAN_eV": 2.72, "gap_between_the_same_states_with_bare_exchange_eV": 8.5, "band_gap_with_spin_orbit_eV": 4.28, "least_direct_gap_with_spin_orbit_eV": 4.53}, "structure": {"cell": {"a": 10.204}, "sites": [["Cs", "8c", 0.25, 0.25, 0.25], ["Se", "4a", 0, 0, 0], ["Cl", "24e", 0.2373, 0, 0]], "relaxed_in": "r²SCAN+rVV10", "starting_structure": "a measured one from the Crystallography Open Database"}, "ground_state": {"method": "r²SCAN+rVV10", "program": "dft", "energy_above_hull_meV_per_atom": 0, "band_gap_eV": 2.7, "magnetic_order": "none"}, "notes_on_the_results": {"notes": ["G₀W₀ starts from r²SCAN without rVV10, whose gap on this structure is 2.72 eV.", "On 16 k-points, with the screening and the empty bands cut off at 100 eV, G₀W₀'s gap is an unconverged 4.27 eV. Extrapolating the mesh, from 8 and 16 points, changes that by −0.02 eV. Extrapolating the basis, by runs with harder PAW files and cutoffs of up to 260 eV on a coarser mesh, and by a remainder that is fitted to higher cutoffs in small cells, changes it by +0.06 eV. An edge lies between the mesh's points, where the correction is interpolated. The numerical error is about ±0.07 eV, mostly from the basis."]}, "run_times": {"this_property": ["G₀W₀@r²SCAN quasiparticle energies with their ground state, 5 runs (9 atoms): from 19 s (4 k-points, 641 bands, 100 eV screening cutoff) to 70 s (4 k-points, 1,317 bands, 165 eV screening cutoff) on 4 vCPUs (Intel Xeon), summing to 2.8 min.", "G₀W₀@r²SCAN quasiparticle energies with their ground state (9 atoms, 4 k-points, 2,567 bands, 260 eV screening cutoff): 63 s on 16 vCPUs (Intel Xeon).", "r²SCAN+rVV10 single point with band energies (9 atoms, 4×4×4 k-mesh, bands at 1 k-point): 7 s on 4 vCPUs (Intel Xeon).", "r²SCAN single point, 2 runs (9 atoms): 6 s (4×4×4 k-mesh) and 7 s (5×5×5 k-mesh) on 4 vCPUs (AMD EPYC).", "r²SCAN single point with band energies, 2 runs (9 atoms, 4×4×4 k-mesh): 8 s (bands at 13 k-points) and 9 s (bands at 22 k-points) on 4 vCPUs (AMD EPYC).", "r²SCAN+SOC single point with band energies (9 atoms, 4×4×4 k-mesh, with a search for the band edges over many further k-points): 28 s on 16 vCPUs (Intel Xeon).", "Together these used 38 vCPU-minutes."]}}